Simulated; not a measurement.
{"subject": "Diffusion of one Cu adatom on W(110), with half a layer of O in threefold hollows (2×1)", "series": ["Adatoms on W(110), with half a layer of O in threefold hollows (2×1), in which the adatom changes"], "substrate": "The cell has W₆₄O₈ and one adatom, in 10.95 × 10.95 Å at 109°, and is 23.4 Å high. The slab was cut from the bulk crystal, with 4 atomic layers. The lowest 2 are held at the bulk's places. Its lattice constants are r²SCAN+rVV10's. The clean slab was relaxed in each semilocal method, also from one random shake, which found nothing lower by over 0.02 eV.", "method": {"r²SCAN+rVV10": "Plane-wave PAW in the DFT code, with a cutoff of 570 eV (the middle of a smooth one), 3 × 3 k-points centred on Γ, Gaussian smearing of 0.15 eV extrapolated to zero, and a dipole correction. Sites and saddles were run without spin, unless a test of each found a lower magnetic state. Each site and saddle is converged to 0.03 eV/Å on DFT's own forces, and each saddle's DFT curvature along its path is negative or nearly zero, unless a doubt says otherwise. Forces had an SCF tolerance of 1e-6 eV an atom, which is looser than the default. Each energy had the default, and the program's search for lower electronic states.", "rev-vdW-DF2": "Converged in the same way in the same cell, with a cutoff of 510 eV. Its points began at r²SCAN+rVV10's, and it had no search of its own for other sites or paths.", "RPBE": "Converged in the same way in the same cell, with a cutoff of 510 eV. Its points began at r²SCAN+rVV10's, and it had no search of its own for other sites or paths.", "search": "The learned potential PET-MAD-S v1.6.0, corrected to this case's 20 r²SCAN+rVV10 points, proposed the structures. From 17 unlike places it found 1 site and traced 3 paths between sites. Exchange with the surface's atoms isn't covered. Every energy here is DFT's, but which sites a saddle joins, and the stability of each point in other directions, rest on that corrected potential.", "left_out": "The energies have no zero-point or thermal part, and no spin–orbit coupling. The cell is neutral, and the surface has no defects but those named."}, "known_errors": ["Against 87 measured barriers on flat faces, mostly of metals, r²SCAN+rVV10's median error is 26% (0.08 eV), more often too high than too low, which misses our mark of 20%. Between cases that share an adatom or a substrate and differ by over 0.1 eV, it has the right order in 169 of 186 pairs, with a mean error of 47% of the mean difference. The measurements have errors too, and those of different laboratories sometimes differ severalfold. Only 9 of them aren't on metals (Ge(001), Si(001), TiO2(110), graphene), and there the median error is 31% (0.09 eV), or 26% in PBEsol.", "Against 26 measured adsorption energies of metal atoms, nearly all on metals, r²SCAN+rVV10's median error is 26% (0.53 eV; always guessing the measured median gives 15%), and it binds too strongly in 21. That misses our mark of 10%.", "A harder search from other starts, begun on another potential, was made for 19 random cases of this sort (4 slower ones, on the less symmetric faces above all, had not ended, and may do worse). It changed 1 of 18 barriers by over 0.03 eV (+0.12 eV), and 3 more had a value in only one of the searches. Rearranged structures are only met by chance, and it met one over 0.1 eV below the usual search's lowest in 4 of those cases. In one its lowest site was 0.1 eV (3%) lower.", "Thicker or wider slabs of this sort weren't tried with an adatom."], "meanings": "An adsorption energy is from the clean slab and the free atom, and is negative where the atom binds. A barrier for hopping is the highest saddle on the lowest route that was found from the adatom's lowest site to a copy of it, less that site's energy. A structure counts as rearranged, and not as a site, if an atom of the slab has left its place, or if the adatom lies over 2 Å below where it would touch the slab from above (by covalent radii).", "energies_eV": {"barrier for hopping, in the easiest direction": {"r²SCAN+rVV10": 0.386, "rev-vdW-DF2": 0.337, "RPBE": 0.299}, "barrier for hopping, in any other direction": {"r²SCAN+rVV10": 1.636, "rev-vdW-DF2": 1.628, "RPBE": 1.646}, "adsorption energy": {"r²SCAN+rVV10": -3.186, "rev-vdW-DF2": -2.861, "RPBE": -2.325}}, "agreement_between_methods": ["The barrier for hopping spans 0.087 eV among these 3 methods, or 26% of their mean size.", "The adsorption energy spans 0.861 eV among these 3 methods, or 31% of their mean size.", "They agree on the sign of each energy that more than one of them gives."], "rates_per_second": {"about": "At 25, 100, 250 and 400 °C, for crossing one copy of that saddle from the site that its barrier counts from, by transition-state theory with no tunnelling or recrossing. Every method takes r²SCAN+rVV10's prefactors, which treat the adatom alone, on a held slab, as a quantum harmonic oscillator. The prefactors haven't been checked against measurements, and an error of 0.1 eV in a barrier changes a rate 49-fold at 25 °C and 5.6-fold at 400 °C.", "hopping, in the easiest direction": {"prefactor": "2.2e12, 2.2e12, 2.2e12, 2.2e12 (from vibrations of 2.1, 3.6 and 5.6 THz at the site, and 3.3 and 5.8 THz across the saddle)", "r²SCAN+rVV10": "6.7e5, 1.4e7, 4.3e8, 2.9e9", "rev-vdW-DF2": "4.5e6, 6.3e7, 1.3e9, 6.7e9", "RPBE": "2.0e7, 2.1e8, 2.9e9, 1.3e10", "fastest_over_slowest": "30, 15, 6.9, 4.5"}, "hopping, in any other direction": {"prefactor": "1.6e12, 1.6e12, 1.6e12, 1.6e12 (from vibrations of 2.1, 3.6 and 5.6 THz at the site, and 4.7 and 5.6 THz across the saddle)", "r²SCAN+rVV10": "3.5e-16, 1.3e-10, 2.8e-4, 9.0e-1", "rev-vdW-DF2": "4.8e-16, 1.6e-10, 3.3e-4, 1.0e0", "RPBE": "2.4e-16, 9.4e-11, 2.2e-4, 7.6e-1", "fastest_over_slowest": "2, 1.8, 1.5, 1.4"}}, "routes_in_r²SCAN+rVV10": {"barrier for hopping, in the easiest direction": "On the corrected potential the route has 1 move, of 2.7 Å, and advances by (0.9, -2.6) Å.", "barrier for hopping, in any other direction": "On the corrected potential the route has 1 move, of 5.2 Å, and advances by (4.6, 2.6) Å."}, "sites_and_saddles_in_r²SCAN+rVV10": {"lowest site": {"nearest_neighbours_A": "1 W at 2.54, 1 W at 2.58, 1 W at 2.63", "height_over_the_clean_slab's_outermost_atom_A": 0.77, "most_displaced_atom_of_the_slab": "O, by 0.07 Å", "adatom's_Bader_charge_e": -0.02, "adatom's_Hirshfeld_moment_muB": 0.0, "change_in_the_work_function_eV": -0.36, "atoms_around_the_adatom_A": "Cu 0.00 0.00 0.00; W 0.54 1.53 -1.96; W -1.21 -1.24 -1.91; W 1.44 -1.10 -1.91; O -2.64 -0.29 -0.75; O 2.93 -0.27 -0.75; W -2.09 1.37 -1.90; O 2.02 2.33 -0.75; O -1.71 -2.90 -0.76; W 3.38 1.38 -1.92; W -0.30 0.12 -4.15"}, "saddle of the hop in the easiest direction": {"energy_over_the_lowest_site_eV": 0.386, "nearest_neighbours_A": "1 W at 2.46, 1 W at 2.57", "height_over_the_clean_slab's_outermost_atom_A": 0.98, "most_displaced_atom_of_the_slab": "O, by 0.08 Å", "adatom's_Bader_charge_e": 0.03, "adatom's_Hirshfeld_moment_muB": 0.0, "change_in_the_work_function_eV": -0.44, "adatom's_rough_share_of_the_motion_along_the_path": 0.98, "atoms_around_the_adatom_A": "Cu 0.00 0.00 0.00; W 1.17 0.23 -2.15; W -1.48 0.13 -2.10; O -2.03 -1.58 -0.95; O 2.66 1.08 -0.95; O -2.91 1.07 -0.96; W -0.57 -2.46 -2.10; W 0.24 2.81 -2.16; W 2.06 -2.35 -2.15; O 3.51 -1.52 -0.97; O 1.68 3.64 -0.97; W -2.39 2.71 -2.11"}, "saddle of the hop in another direction": {"energy_over_the_lowest_site_eV": 1.636, "nearest_neighbours_A": "1 O at 1.92, 1 O at 1.93, 1 W at 2.72", "height_over_the_clean_slab's_outermost_atom_A": 1.39, "most_displaced_atom_of_the_slab": "O, by 0.14 Å", "adatom's_Bader_charge_e": 0.71, "adatom's_Hirshfeld_moment_muB": 0.0, "change_in_the_work_function_eV": -0.87, "adatom's_rough_share_of_the_motion_along_the_path": 0.97, "atoms_around_the_adatom_A": "Cu 0.00 0.00 0.00; O 0.36 -1.38 -1.29; O -0.57 1.31 -1.30; W 0.84 0.38 -2.56; W -2.02 0.47 -2.60; W -1.11 -2.10 -2.59; W 1.75 -2.23 -2.53; W -0.08 2.95 -2.54"}}, "clean_surface": {"work_function_eV": {"r²SCAN+rVV10": 5.13, "rev-vdW-DF2": 5.33, "RPBE": 5.0}, "top_layer's_d_band_centre_from_the_Fermi_level_eV": {"r²SCAN+rVV10": {"W": -0.15}}}, "free_atom": {"moment_muB": {"r²SCAN+rVV10": 1.0, "rev-vdW-DF2": 1.0, "RPBE": 1.0}}, "run_times": ["r²SCAN+rVV10 relaxation of a clean slab (72 atoms): 1,171 s on 16 vCPUs (AMD EPYC).", "search for sites and paths on the learned potential PET-MAD-S v1.6.0 (73 atoms): 91 s on 8 vCPUs (AMD EPYC).", "r²SCAN+rVV10 single points that steer the search in the DFT code, 4 runs (73 atoms): 68 to 394 s each on 16 vCPUs (AMD EPYC, Intel Xeon).", "search for sites and paths on the learned potential PET-MAD-S v1.6.0, corrected to the DFT points so far, 2 runs (73 atoms): 214 to 402 s each on 8 vCPUs (AMD EPYC, Intel Xeon).", "r²SCAN+rVV10 points that settle a minimum, and its search for lower states, in the DFT code (73 atoms): 1,652 s on 16 vCPUs (Intel Xeon).", "r²SCAN+rVV10 points that settle a saddle, and its search for lower states, in the DFT code, 2 runs (73 atoms): 796 to 2,411 s each on 16 vCPUs (AMD EPYC, Intel Xeon).", "r²SCAN+rVV10 single point of a clean slab, with the search for lower states, in the DFT code (72 atoms): 992 s on 16 vCPUs (AMD EPYC).", "r²SCAN+rVV10 states of a free atom in the DFT code (1 atoms): 40 s on 8 vCPUs (AMD EPYC).", "r²SCAN+rVV10 single points for the adatom's vibrations in the DFT code, 3 runs (73 atoms): 292 to 1,523 s each on 16 vCPUs (AMD EPYC, Intel Xeon).", "rev-vdW-DF2 relaxation of a clean slab, 2 runs (72 atoms): 103 to 569 s each on 16 vCPUs (AMD EPYC, Intel Xeon).", "rev-vdW-DF2 single point of a clean slab, with the search for lower states, in the DFT code (72 atoms): 304 s on 16 vCPUs (AMD EPYC).", "rev-vdW-DF2 states of a free atom in the DFT code (1 atoms): 20 s on 8 vCPUs (AMD EPYC).", "rev-vdW-DF2 points that settle a minimum, and its search for lower states, in the DFT code (73 atoms): 726 s on 16 vCPUs (AMD EPYC 9755).", "rev-vdW-DF2 points that settle a saddle, and its search for lower states, in the DFT code, 2 runs (73 atoms): 386 to 527 s each on 16 vCPUs (AMD EPYC).", "RPBE relaxation of a clean slab, 2 runs (72 atoms): 90 to 520 s each on 16 vCPUs (AMD EPYC, Intel Xeon).", "RPBE single point of a clean slab, with the search for lower states, in the DFT code (72 atoms): 565 s on 16 vCPUs (AMD EPYC).", "RPBE states of a free atom in the DFT code (1 atoms): 12 s on 8 vCPUs (AMD EPYC).", "RPBE points that settle a minimum, and its search for lower states, in the DFT code (73 atoms): 463 s on 16 vCPUs (Intel Xeon).", "RPBE points that settle a saddle, and its search for lower states, in the DFT code, 2 runs (73 atoms): 464 to 961 s each on 16 vCPUs (AMD EPYC)."]}